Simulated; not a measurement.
{"film": "amorphous In–Zn oxide (In:Zn = 2:1)", "defect": "one added H", "method": "Plane-wave PAW DFT in VASP 6.6.1, with the potentials In_d, Ga_d_GW, Zn, O and H, at 450 eV, in a periodic amorphous cell of about 72 metal atoms, made self-consistent at the one k-point (¼, ¼, ¼). Each run begins with a rough one in PBEsol, which in a charged cell gives a BRMIX warning, as it starts from neutral atoms. Every run is a single point at a structure that r²SCAN relaxed in our DFT code, in a cell that a learned potential had quenched. A defect's structure is a minimum from a search about one site. It needn't be the lowest there, nor its charge the stable one. The cell has one defect for about 100 O, and a uniform background cancels any charge. Its O are matched to the perfect film's by the least movement, which also names any vacant site, and a distance from the defect is from the nearest of that site and its H. r²SCAN and LAK are meta-GGAs, and HSE06 is a screened hybrid. A shift is a core electron's binding energy, as XPS sees it, less its element's mean in the perfect cell. An initial-state shift has no hole, and is that of the depth of r²SCAN's 1s level, for the metals too. A shift with the hole comes from the cost in total energy of taking an electron from one atom's O 1s, In 3d, Ga 2p or Zn 2p shell and out of the cell, while the valence electrons relax, without spin, and the atoms and the other core electrons are held. That cost less the 1s level's depth is set against its mean over eight O, or two atoms of that metal, drawn at random from the perfect cell, and the difference is added to the initial-state shift. A defect's cell is aligned with the perfect one on the levels of the half of the atoms that lie furthest from the defect. The atoms described are any hydroxyl's O, the nearest metal to any H on metal and, where electrons are trapped, the nearby metal or pair of metals whose spheres gain most s electrons in r²SCAN. Beside an H, those must also match the metals that hold the electrons in our DFT code. If that leaves no O or no metal, the most changed one is added, which is that within 4 Å whose 1s level the defect moves most, up or down. In, Ga and Zn count as bonded to O within 2.65, 2.35 and 2.5 Å, and to H within 2.45, 2.2 and 2.25, and H to O within 1.3.", "film's_making": "The film is modelled by 8 cubic, periodic and stoichiometric cells of 168 atoms, with no surface and no hydrogen of their own. A learned potential cooled each from a melt, at 30 K/ps from 1,900 to 700 K, at no pressure. Most compositions were cooled more slowly, but those like this one then tend to crystallise. r²SCAN relaxed the cells to zero pressure, though a cube keeps a shear stress of about 1 GPa, and aged them: it put a vacancy (neutral, and +2) or a proton at each O, or a hydride beside each metal atom, relaxed, undid that and relaxed again, and kept any form that was over 0.04 eV lower with no O–O or metal–metal bond. A wider search can still find lower ones. A sputtered or ALD film isn't made so, and its structure may differ.", "known_errors": "An initial-state shift can have the wrong sign beside a defect: in our first 450 or so defects, r²SCAN's hole added 0.4 to 1.0 eV at a hydroxyl, and took 0.3 to 1.0 eV from a metal with trapped electrons, 0.2 ± 0.1 from a hydride's metal and 0.1 ± 0.2 from an O beside a vacancy. Beside a charged defect that was alone, with no free carriers, the shifts would be roughly 0.2 eV higher for each positive charge and lower for each negative one, which can be 100% of them, and that isn't added. The few drawn atoms leave the zero of the shifts with a hole unsure by about 0.04 eV, or 8% of a shift of 0.5 eV. In five defects' cells, a cutoff of 600 eV or four k-points moved r²SCAN's shifts by at most 0.01 eV, or 2% of their mean size. Between gases, such shifts were within about 5% of those of PySCF with all electrons, though each metal had only two or three gases. No larger cell was tried, and no second code has repeated a film.", "lab_check": "Against hydroxyls' measured O 1s shifts in eight crystalline hydroxides and oxyhydroxides, r²SCAN's were 14% (0.16 eV) off on average, mostly too small, which passes our bar of 25%. LAK's and HSE06's were 12% off. In amorphous InGaZnO₄, ZnGa₂O₄ and ZnAl₂O₄, seven separations of O 1s from a metal's line, less the same in that metal's own oxide, were 92% (0.23 eV) off in r²SCAN, which misses that bar, though the sources themselves scatter by 0.1 to 0.3 eV. The shifts of metal–metal bonds in GaSe and InSe had the right sign and were 33% too small, but are too few for a test. No shift at a vacancy or a hydride was checked.", "series": "XPS shifts: added H atoms in amorphous In–Zn oxide (In:Zn = 2:1)", "cell": {"name": "cell 4, site 82", "atoms_with_no_defect": "In48 Zn24 O96", "side_Å": 13.02, "film's_density_g/cm³": 6.48}, "charge": "−1", "hydrogen_is": "H on metal", "atoms_within_4_Å_of_the_defect_or_described_below,_by_their_numbers_in_this_cell,_xyz_in_Å": "H 168: 0.00 0.00 0.00; In 31: -0.66 -1.68 -0.07; Zn 53: -0.50 2.12 -0.24; Zn 66: 2.26 0.81 -0.52; O 158: 0.78 1.68 -1.64; O 90: 0.41 2.01 1.59; O 99: -0.58 -1.49 2.14; In 11: 0.79 0.13 2.56; O 121: 0.38 -1.80 -2.07; O 103: 2.56 0.09 1.30; O 134: -2.35 1.71 0.09; O 82: -2.77 -1.07 -0.04; In 9: 0.40 0.12 -2.95; Zn 59: -2.61 0.33 1.45; O 114: 1.52 -2.71 0.33; O 151: -1.67 0.44 -2.73; Zn 56: -3.14 0.55 -1.34; O 150: 2.74 -0.14 -2.35; O 97: -1.80 0.60 3.19; In 1: 2.52 -2.42 -1.72; O 74: -1.06 -3.71 -0.52; O 136: 2.76 2.75 -0.24", "about_this_form": ["This form came from a search for H on metal, which usually isn't the lowest at this charge: in r²SCAN a hydroxyl beside a metal–metal bond is often lower.", "The film doesn't go back once this defect is undone, so its changes include a lasting rearrangement."], "atoms": [{"line": "O 1s of atom 103", "is": "the most changed O within 4 Å", "neighbours_(and_how_many_O_each_metal_has)": "Zn at 1.98 Å (4 O), In at 2.17 Å (5 O), In at 2.21 Å (6 O), In at 2.32 Å (6 O)", "from_the_defect_Å": 2.87, "in_the_perfect_film": "Zn at 2.01 Å (5 O), In at 2.10 Å (6 O), In at 2.18 Å (6 O), In at 2.23 Å (6 O)", "moved_from_there_Å": 0.41, "initial-state_shift_in_r²SCAN_eV": 0.01, "of_which_the_change_from_the_perfect_film_eV": 0.45, "shift_with_the_hole_eV": {"r²SCAN": -0.02, "LAK": -0.03, "HSE06": -0.05}}, {"line": "In 3d of atom 31", "is": "the nearest metal to an H on metal", "neighbours": "O at 2.12, 2.20, 2.22, 2.26 and 2.44 Å; H at 1.81 Å; nearest metal Zn at 3.19 Å", "from_the_defect_Å": 1.8, "in_the_perfect_film": "O at 2.17, 2.17, 2.19, 2.26, 2.29 and 2.33 Å; nearest metal Zn at 3.21 Å", "moved_from_there_Å": 0.18, "initial-state_shift_in_r²SCAN_eV": -0.03, "of_which_the_change_from_the_perfect_film_eV": -0.14, "shift_with_the_hole_eV": {"r²SCAN": -0.26, "LAK": -0.26, "HSE06": -0.26}}], "other_atoms_within_4_Å": {"columns": "the atom (and its neighbours), its distance from the defect in Å, its initial-state shift in r²SCAN, and the change in that from the perfect film, in eV", "rows": ["Zn 53 (4 O and 1 H, was 4 O) 2.19 -0.17 0.01", "Zn 66 (4 O, was 5 O) 2.46 0.45 0.47", "O 158 (In2Zn2) 2.47 -0.30 -0.22", "O 90 (InZn3) 2.59 0.00 0.03", "O 99 (In3Zn) 2.67 0.05 -0.06", "In 11 (5 O, was 6 O) 2.68 0.41 0.24", "O 121 (In4) 2.77 -0.17 0.05", "O 134 (Zn4) 2.91 0.00 0.05", "O 82 (In2Zn2) 2.97 -0.19 -0.06", "In 9 (5 O) 2.98 -0.17 -0.12", "Zn 59 (4 O) 3.01 0.03 0.03", "O 114 (In4, was In4Zn) 3.13 -0.17 -0.07", "O 151 (In2Zn) 3.23 -0.30 -0.06", "Zn 56 (5 O) 3.46 -0.21 -0.02", "O 150 (In3Zn2) 3.61 -0.03 0.25", "O 97 (InZn3, was In2Zn3) 3.71 -0.06 0.05", "In 1 (7 O) 3.89 0.13 0.03", "O 74 (In4) 3.90 0.00 0.03", "O 136 (In2Zn2) 3.91 -0.14 -0.36"]}, "initial-state_shifts_in_r²SCAN_of_the_cell's_96_O": {"mean_change_from_the_perfect_film_of_the_13_within_4_Å_eV": 0.01, "greatest_eV": {"here": 0.61, "at_the_same_sites_in_the_perfect_film": 0.6}, "number_over_+0.8_eV": {"here": 0, "at_the_same_sites_in_the_perfect_film": 0}}, "rough_addition_to_the_shifts_beside_the_defect_if_it_were_alone,_with_no_background_or_free_carriers,_as_a_point_charge_in_the_film's_calculated_static_permittivity_eV": -0.18, "mean_seconds_for_one_hole_on_16_vCPUs,_with_the_last_two_starting_from_r²SCAN's_orbitals": {"the start in PBEsol": 225, "r²SCAN": 464, "LAK": 612, "HSE06": 2498}, "run_times": ["r²SCAN ground state, with core levels and field gradients, in VASP, 2 runs (168 to 169 atoms): 512 to 707 s each on 16 vCPUs (AMD EPYC).", "single points with a core hole in r²SCAN, then LAK, then HSE06, in VASP, 2 runs (169 atoms): 3,349 to 4,251 s each on 16 vCPUs (Intel Xeon).", "LAK ground state, with core levels and field gradients, in VASP (169 atoms): 1,134 s on 16 vCPUs (AMD EPYC).", "HSE06 ground state, with core levels and field gradients, in VASP (169 atoms): 2,878 s on 16 vCPUs (Intel Xeon)."]}